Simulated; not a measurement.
{"formula": "Cs3TlTe2O8", "space_group": "P-3m1", "property": "Bader charges", "method": {"name": "r²SCAN, with Bader's analysis of the density", "program": "our DFT code", "known_error": "In our tests on over 100 crystals, our DFT code's and VASP's mean charges of an element differed by 0.01 e in the median, and by about 0.3 e at most, in perchlorates, where our DFT code's match a calculation with all the electrons."}, "notes": ["A Bader charge is not an oxidation state: in a salt it's usually smaller, and in an alloy it also counts how the atoms share the space.", "Our own script averages the atoms' charges, and gives any maximum of the density on a bond between two like atoms of a non-metal or metalloid to those atoms.", "The values leave out spin–orbit coupling.", "The remaining notes are on the crystal's structure and ground state.", "The gap in r²SCAN is typically 20 to 30% too narrow, by our tests."], "structure": {"cell": {"a": 6.598, "c": 8.475}, "sites": [["Cs", "1a", 0, 0, 0], ["Cs", "2d", "1/3", "2/3", 0.3393], ["Tl", "1b", 0, 0, 0.5], ["Te", "2d", "1/3", "2/3", 0.7898], ["O", "2d", "1/3", "2/3", 1.0037], ["O", "6i", 0.1844, 0.8156, 0.7097]], "relaxed_in": "r²SCAN", "starting_structure": "a calculated one from the Alexandria database"}, "values": {"mean_charges_e": {"Cs": 0.89, "Tl": 0.88, "Te": 3.08, "O": -1.21}, "mean_basin_volumes_Å3": {"Cs": 36.2, "Tl": 27.6, "Te": 13.3, "O": 19.6}}, "ground_state": {"method": "r²SCAN", "program": "our DFT code", "energy_above_hull_meV_per_atom": 23, "magnetic_order": "none"}, "run_times": {"this_property": ["Our DFT code, r²SCAN single point with Bader charges (14 atoms, 144 k-points): 17 s on 4 vCPUs (Intel Xeon)."]}}